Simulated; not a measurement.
{"formula": "Ac3Tc2O10", "space_group": "C2/m", "property": "refractive index and optical absorption", "method": {"name": "r²SCAN by independent particles, moved to HSE06's gap, without excitons, local fields, phonons or spin–orbit coupling", "program": "dft", "known_error": "We have no test on magnets, and in our tests on 54 other crystals with direct gaps over 1.2 eV, it missed the refractive index measured below the gap by 3% on average."}, "notes": ["Spin–orbit coupling, which is left out, may change the gap and this spectrum.", "The onsets share the error of HSE06's gap. We have no test on such magnets, and in our tests on 44 magnetic insulators of 3d metals HSE06 missed the measured gap by 0.7 eV on average.", "The remaining notes are on the crystal's structure and ground state.", "r²SCAN can choose the wrong magnetic order, or give one to a crystal that really has none."], "caution": "Some of these results are doubtful; see the notes after them.", "values": {"refractive_index_at_long_wavelengths": 2.77, "electronic_permittivity": 7.65, "refractive_index_at_589_nm": 2.59, "refractive_index_at_589_nm_by_polarisation": {"at 23° from a": 2.42, "at 50° from c": 2.66, "at 21° from b": 2.7}, "birefringence_at_long_wavelengths": 0.721, "birefringence_at_589_nm": 0.281, "abbe_number": null, "onset_of_direct_absorption_at_1_per_μm_eV": 1.06, "onset_above_band_gap_eV": 0.06, "onset_of_direct_absorption_at_10_per_μm_eV": 1.18, "direct_absorption_at_589_nm_per_μm": 1.6, "efficiency_of_an_ideal_solar_cell_0.5_μm_thick_by_direct_absorption_percent": 27.7}, "structure": {"cell": {"a": 8.054, "b": 8.027, "c": 7.269, "beta": 115.65}, "sites": [["Ac", "2a", 0, 0, 0], ["Ac", "4h", 0, 0.258, 0.5], ["Tc", "4i", 0.3638, 0, 0.8282], ["O", "4i", 0.1001, 0, 0.7229], ["O", "4i", 0.318, 0, 0.5282], ["O", "4i", 0.3592, 0, 0.0937], ["O", "8j", 0.1298, 0.2721, 0.2086]], "relaxed_in": "r²SCAN", "starting_structure": "a guess, made by putting other elements into another crystal's structure, and relaxing or resizing it with learned potentials"}, "ground_state": {"method": "r²SCAN", "program": "dft", "energy_above_hull_meV_per_atom": 0, "magnetic_order": "antiferromagnetic"}, "notes_on_the_results": {"notes": ["Every transition is moved up by 0.57 eV, which makes the least direct gap 1.06 eV, as in HSE06. The band gap in HSE06 is 1.00 eV, and without phonons nothing is absorbed between the two.", "The transition across r²SCAN's least direct gap is weak: its Kane energy 2|p|²/m is 0.11 eV, as a mean over polarisations. No transition at that point up to 3.0 eV higher has a mean Kane energy of 1 eV.", "Some polarisation reaches 1 per μm at 1.06 eV, and at 1.18 eV all of them do, a spread of 0.12 eV. The first polarisation lies at 48° from c and the last at 31° from a, 89° apart.", "Up to 8 eV, the mean ε₂, smoothed by 0.1 eV, has peaks of 7.4 at 1.3 eV, 7.7 at 3.2 eV and 6.5 at 3.8 eV.", "Light of 589 nm lies above the direct gap, so the index there is the real part of a complex one, which we haven't tested and which can change fast with the wavelength. The mean index rises by 0.4136 from 656 to 486 nm, for an Abbe number of 3.9, which doesn't count, since the crystal absorbs at or near those wavelengths.", "Sunlight (AM1.5G) offers 48.1 mA/cm² above the band gap of 1.00 eV, of which a film 500 nm thick on a mirror, with no reflection at its front, absorbs 42.5 by direct transitions. With only the radiative loss of a perfect absorber with that gap, a film's efficiency would be 27.7%. That is as uncertain as the absorption near the edge.", "The shift exceeds the gap that it corrects, so the strength of the absorption near the edge is uncertain. Where that absorption is strong, the index is uncertain too, even at long wavelengths. In a magnet one shift for all transitions is crude, and those within an ion's own shell, which colour many such crystals, are missing.", "HSE06 can hold up moments and open a false gap in a compound of a 4d or 5d metal that is really a metal, as many ruthenates and molybdates are.", "The remaining notes are on the crystal's structure and ground state.", "In r²SCAN, a gap as narrow as this crystal's is often half the real one, or less."]}, "run_times": {"this_property": ["HSE06 single point with band energies (30 atoms, 12 k-points, bands at 2 k-points, spin-polarised): 1.7 min on 32 vCPUs (Intel Xeon).", "r²SCAN single point with independent-particle optics, 2 runs (30 atoms, 96 k-points, spin-polarised): 48 s (1 k-point for the optics, 127 empty bands) and 1.9 h (183 empty bands, k·p interpolation between the k-points) on 16 vCPUs (AMD EPYC).", "Together these used 31 vCPU-hours."]}}